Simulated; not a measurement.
{"formula": "Ge(SeO3)2", "space_group": "P2_1/c", "property": "relaxed structure and formation energy", "method": {"name": "r²SCAN", "program": "dft", "known_error": "On oxides and halides in our tests, it missed measured formation enthalpies by 0.07 eV per atom and volumes by 1% on average. Its competing phases and elements may have used any of our builds. Put on one zero, their energies agreed within 0.13 meV per atom in nine of ten, but about one magnetic run in fifty ended in another state."}, "notes": ["A learned potential took the relaxation's first steps, and DFT finished it. No distortion of lower symmetry was looked for, except any that an order of spins or orbitals brings, so the crystal may be unstable against one.", "The hull is built from a list of measured and predicted phases of these elements, in the same method. Most of those were relaxed by a learned potential and then loosely by DFT, which in a few left the potential's cell as it was.", "A label such as O1 counts that element's sites, in the structure's order.", "The formation energy is relative to diamond Ge, trigonal Se and O₂ molecules.", "The gap in r²SCAN is typically 20 to 30% too narrow, by our tests."], "structure": {"cell": {"a": 5.067, "b": 6.879, "c": 8.83, "beta": 124.1}, "sites": [["Ge", "2a", 0, 0, 0], ["Se", "4e", 0.3106, 0.1727, 0.7964], ["O", "4e", 0.1951, 0.0891, 0.242], ["O", "4e", 0.2882, 0.7128, 0.5872], ["O", "4e", 0.2839, 0.1604, 0.9828]], "relaxed_in": "r²SCAN", "before_relaxation": {"source": "a calculated one from the Materials Project", "space_group": "P2_1/c", "cell": {"a": 5.077, "b": 6.819, "c": 8.835, "beta": 124.03}, "sites": [["Ge", "2a", 0, 0, 0], ["Se", "4e", 0.3146, 0.1743, 0.799], ["O", "4e", 0.196, 0.0852, 0.2436], ["O", "4e", 0.2843, 0.7167, 0.5834], ["O", "4e", 0.2874, 0.1618, 0.9858]]}}, "values": {"formation_energy_eV_per_atom": -1.124, "energy_above_hull_meV_per_atom": 0, "cohesive_energy_eV_per_atom": 4.01, "band_gap_eV": 4.74, "gap_is_direct": false, "least_direct_gap_eV": 4.8, "density_g_per_cm3": 4.26, "volume_Å3_per_atom": 14.16, "magnetic_order": "none", "dimensions_of_bonding": 3, "is_polar": false, "nearest_neighbours_Å": {"Se–O": 1.71, "Ge–O": 1.88}, "neighbours": {"Ge": "6 O (2 at 1.88, 2 at 1.89 and 2 at 1.90 Å) [GeO₆ octahedron]", "Se": "3 O (1 at 1.71, 1 at 1.72 and 1 at 1.73 Å) [SeO₃ trigonal pyramid]", "O1": "1 Se at 1.72 Å and 1 Ge at 1.88 Å (Se–O–Ge 121°)", "O2": "1 Se at 1.71 Å and 1 Ge at 1.90 Å (Se–O–Ge 120°)", "O3": "1 Se at 1.73 Å and 1 Ge at 1.89 Å (Se–O–Ge 125°)"}, "lowest_mixture_of_other_formulas": [{"formula": "SeO2", "space_group": "P4_2/mbc", "share_of_atoms": 0.667, "formation_energy_eV_per_atom": -0.705, "structure_is_from": "the Materials Project"}, {"formula": "GeO2", "space_group": "P4_2/mnm", "share_of_atoms": 0.333, "formation_energy_eV_per_atom": -1.818, "structure_is_from": "the Materials Project"}], "energy_above_that_mixture_meV_per_atom": -48}, "measured": ["Measured: band gap 5.27 eV (powder, optical diffuse reflectance).", "Measured: density 4.336 g/cm³ (α, monoclinic, single crystal, X-ray density from lattice parameters)."], "notes_on_the_results": {"notes": ["Through its 6 O, Ge shares corners with 6 Se. Through its 3 O, Se shares corners with 3 Ge.", "Another structure of this formula, one from the Materials Project in space group Pa-3, lies 5 meV per atom above the crystal, which counts as a tie, and its volume is about 7% smaller.", "The relaxed crystal is itself among the listed phases, one from the Materials Project, and the Materials Project or the COD lists a sample in its space group.", "No moments survive from a start with parallel spins.", "The band gap is indirect, from a point near k = (0, 0.25, 0) to Γ. At their nearest, the two edges' k-points lie 0.23 Å⁻¹ apart. The least direct gap lies at a point near k = (0, 0.08, 0). Here k is in the reciprocal axes of the conventional cell."]}, "run_times": {"relaxation_and_ground_state": ["r²SCAN single point (18 atoms, 40 k-points, spin-polarised): 12 s on 4 vCPUs (AMD EPYC).", "r²SCAN single point (18 atoms, 144 k-points): 9 s on 16 vCPUs (AMD EPYC).", "r²SCAN relaxation (18 atoms, 40 k-points, 7 steps): 12 s on 16 vCPUs (AMD EPYC).", "r²SCAN single point with band energies (18 atoms, 40 k-points, bands at 88 k-points): 11 s on 16 vCPUs (AMD EPYC).", "r²SCAN single point with band energies, 2 runs (18 atoms, 40 k-points): 8 s (bands at 9 k-points) and 10 s (bands at 20 k-points) on 4 vCPUs (AMD EPYC).", "Together these used 11 vCPU-minutes."]}}